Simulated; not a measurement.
{"material": "Ti₂Pd on AlGaN₂(10-10)", "family": "contacts to nitride semiconductors", "design": {"semiconductor": "AlGaN2", "face": "(10-10)", "contact": "Ti2Pd"}, "name": "Ti₂Pd on AlGaN₂(10-10)", "semiconductor": "AlGaN2", "semiconductor_face": "(10-10)", "contact": "Ti2Pd", "contact_structure": "relaxed from COD 1522585", "contact_space_group": "I4/mmm", "spin": "none, so any magnetic order is left out", "terminating_element": null, "segregated_element": null, "method": "Periodic cells of alternating semiconductor and contact, each with two interfaces and its own orientation of the contact, which takes the strain. The learned potential PET-MAD chose each cell's endings and arrangement. Our DFT code then relaxed all but the semiconductor's middle in r²SCAN (PAW, 480 eV). A barrier joins r²SCAN's Fermi level to the bulk's HSE06 band edges through the electrostatic potential in that middle, with spin–orbit coupling in the valence edge. It is the named face's, and the interface energy is the mean of that face's and the opposite one's. The interface energy is against the bulk semiconductor and the strained contact, whose strain energy is the learned potential's, at the chemical potentials given, which are in the middle of any range that is left free, and against the pure element for any added atoms. That with no reservoir has each cell at the potentials that favour it least, of those that the two crystals allow with the difference between the two mixed elements held as given. A relaxation has settled once its forces are under 0.12 eV/Å and the next step promises under 0.03 eV, or once they are under 0.35 eV/Å and two steps have gained under 0.03 eV.", "check_against_measurements": {"summary": "This method failed its comparison with measurements on such contacts. Against published electron barriers of 13 contacts on GaN and AlN, it was 1.16 eV off (root mean square), though studies of n-type and p-type layers differ by more than that among themselves. Within one study, the difference between two contacts was 1.00 eV off, which is worse than the 0.42 eV of predicting none. AlGaN₂, BN, most compounds and interface energies are unchecked. That comparison came before the search was made to favour stoichiometric faces, and a rerun of most of its cases was still worse than predicting none. The calculated gaps of GaN and AlN are 3.15 and 5.61 eV, against a measured 3.43 (Liu et al., MRS Proceedings) and 6.02 (Physical Review B 82, 075208, 2010). So these values are this method's, and aren't known to be a real contact's.", "properties": {}}, "notes": ["this face is nonpolar, but the ordered crystal's two sides differ, so the barrier is one side's, and is rough, as the potential's slope in the semiconductor's middle is followed in a straight line to the face", "every interface is clean and at 0 K; the search lets the outer 3 to 4 Å of each crystal mix, which for a reactive metal can take up most or all of the contact, as that may be only 11 Å thick", "the search is short and can miss the lowest arrangement, and the barriers have no image lowering or band bending", "the k-mesh is shifted to leave out the zone's centre, so states at a band's very edge aren't sampled; a negative barrier means that the Fermi level lies in the band, and its size is rough", "VASP supplied the band edges' small steps from the k-mesh to the true extrema, and the spin–orbit shift", "the two mixed elements' chemical potentials differ as the energies of formation of AlN and GaN do, or as nearly as the contact allows", "in choosing the cells, any more or less N than a stoichiometric face has was priced at whichever end of the semiconductor's range of chemical potentials favours it least", "AlGaN₂ is an ordered crystal, which stands for the alloy with equal parts"], "caution": "Some of these results are doubtful; see the notes after them.", "electron_barrier_eV": 1.45, "hole_barrier_eV": 2.74, "hse06_band_gap_eV": 4.18, "interface_energy_J_per_m2": 0.22, "interface_energy_with_no_reservoir_J_per_m2": 0.47, "values_are": "means over the cells", "cells_without_a_result": 0, "barrier_standard_error_eV": 0.16, "barrier_standard_error_is": "from the 0.27 eV by which such a contact's cells usually scatter", "chemical_potentials_against_the_elements_eV": {"Al": -2.6, "Ga": -0.65, "N": -0.65, "Ti": -0.35, "Pd": -0.7}, "cells": [{"contact_face": "(101)", "contact_strains_percent": [1.4, -2.1], "area_angstrom2": 64.1, "formula": "Al36Ga40N76Pd16Ti36", "electron_barrier_eV": 1.39, "hole_barrier_eV": 2.8, "interface_energy_J_per_m2": 0.23, "rough_electron_barrier_at_the_opposite_face_eV": 1.63, "k_mesh": [4, 4, 1], "largest_force_eV_per_angstrom": 0.095, "relaxation_settled": true, "thickest_mixed_layer_angstrom": 1.6, "contact_atoms": 52, "contact_atoms_over_3.6_angstrom_from_the_semiconductors": 28, "structure_from_the_learned_potential": {"lattice_angstrom": [[6.291, 0.0, 0.0], [0.0, 10.195, 0.0], [2.357, 1.703, 39.132]], "species": ["Ti", "Ti", "Ti", "Ti", "Pd", "Pd", "Pd", "Pd", "Ti", "Ti", "Ti", "Ti", "Ti", "Ti", "Ti", "Ti", "N", "N", "N", "N", "Ga", "Ga", "Ga", "Ga", "Al", "Al", "N", "Al", "Al", "N", "N", "N", "N", "N", "N", "N", "Ga", "Ga", "Ga", "Ga", "Al", "Al", "Al", "Al", "N", "N", "N", "N", "N", "N", "N", "N", "Ga", "Ga", "Ga", "Ga", "Al", "N", "Al", "N", "Al", "N", "Al", "N", "Ga", "N", "Ga", "N", "Ga", "N", "Ga", "N", "Al", "N", "Al", "N", "Al", "N", "Al", "N", "Ga", "N", "Ga", "N", "Ga", "N", "Ga", "N", "Al", "N", "Al", "N", "Al", "N", "Al", "N", "Ga", "N", "Ga", "N", "Ga", "N", "Ga", "N", "Al", "N", "Al", "N", "Al", "N", "Al", "N", "Ga", "N", "Ga", "N", "Ga", "N", "Ga", "N", "Al", "N", "Al", "N", "Al", "N", "Al", "N", "Ga", "N", "Ga", "N", "Ga", "N", "Ga", "N", "Al", "Al", "Al", "Al", "N", "N", "N", "N", "N", "N", "N", "N", "Ga", "Ga", "Ga", "Ga", "Al", "Al", "Al", "Al", "N", "N", "N", "N", "N", "N", "N", "N", "Ga", "Ga", "Ti", "Ti", "Ti", "Ti", "Ga", "Ga", "Pd", "Pd", "Pd", "Pd", "Ti", "Ti", "Ti", "Ti", "Ti", "Ti", "Ti", "Ti", "Pd", "Pd", "Pd", "Pd", "Ti", "Ti", "Ti", "Ti", "Ti", "Ti", "Ti", "Ti", "Pd", "Pd", "Pd", "Pd", "Ti", "Ti", "Ti", "Ti"], "cartesian_positions_angstrom": [[3.935, 5.945, -17.254], [0.79, 5.945, -17.254], [2.354, 0.857, -17.244], [5.499, 0.857, -17.244], [2.409, 3.921, -16.362], [3.883, 9.02, -16.355], [5.555, 3.921, -16.362], [0.738, 9.02, -16.355], [3.955, 1.975, -15.203], [0.81, 1.975, -15.203], [2.335, 7.068, -15.205], [5.48, 7.068, -15.205], [2.154, 10.027, -14.261], [5.3, 10.027, -14.261], [4.138, 4.925, -14.264], [0.992, 4.925, -14.264], [5.739, 5.426, -13.236], [2.593, 5.424, -13.236], [0.553, 0.33, -13.232], [3.698, 0.328, -13.232], [2.632, 2.838, -13.223], [5.778, 2.837, -13.222], [3.656, 7.938, -13.223], [0.51, 7.937, -13.223], [6.142, 5.103, -11.343], [2.997, 5.103, -11.343], [3.03, 3.205, -11.346], [0.15, 10.201, -11.34], [3.296, 10.201, -11.34], [6.175, 3.205, -11.346], [0.115, 8.302, -11.345], [3.261, 8.302, -11.345], [1.456, 5.678, -10.451], [4.601, 5.678, -10.451], [4.836, 0.581, -10.449], [1.691, 0.581, -10.449], [4.63, 2.533, -10.43], [1.485, 2.533, -10.43], [4.805, 7.63, -10.429], [1.66, 7.63, -10.429], [1.527, 5.098, -8.613], [4.672, 5.098, -8.613], [4.765, 10.195, -8.611], [1.62, 10.195, -8.611], [4.681, 3.206, -8.634], [1.536, 3.206, -8.634], [4.754, 8.303, -8.633], [1.609, 8.303, -8.633], [3.11, 5.675, -7.724], [3.181, 0.578, -7.724], [6.255, 5.675, -7.724], [0.035, 0.578, -7.724], [6.264, 2.542, -7.71], [3.119, 2.542, -7.71], [0.026, 7.64, -7.71], [3.172, 7.64, -7.71], [3.152, 0.007, -5.893], [3.15, 8.308, -5.91], [3.14, 5.105, -5.893], [3.14, 3.211, -5.91], [0.006, 0.007, -5.893], [0.004, 8.308, -5.91], [-0.005, 5.105, -5.893], [-0.005, 3.211, -5.91], [1.573, 7.647, -4.994], [1.573, 5.681, -4.994], [1.573, 2.55, -4.994], [1.573, 0.584, -4.994], [4.718, 7.647, -4.994], [4.718, 5.681, -4.994], [4.718, 2.55, -4.994], [4.718, 0.584, -4.994], [4.718, 0.012, -3.178], [4.718, 8.314, -3.178], [4.718, 5.109, -3.178], [4.718, 3.217, -3.178], [1.573, 0.012, -3.178], [1.573, 8.314, -3.178], [1.573, 5.109, -3.178], [1.573, 3.217, -3.178], [3.145, 7.647, -2.27], [3.145, 5.681, -2.27], [3.145, 2.55, -2.27], [3.145, 0.584, -2.27], [0.0, 7.647, -2.27], [0.0, 5.681, -2.27], [0.0, 2.55, -2.27], [0.0, 0.584, -2.27], [0.0, 0.012, -0.454], [0.0, 8.314, -0.454], [0.0, 5.109, -0.454], [0.0, 3.217, -0.454], [3.145, 0.012, -0.454], [3.145, 8.314, -0.454], [3.145, 5.109, -0.454], [3.145, 3.217, -0.454], [4.718, 7.647, 0.454], [4.718, 5.681, 0.454], [4.718, 2.55, 0.454], [4.718, 0.584, 0.454], [1.573, 7.647, 0.454], [1.573, 5.681, 0.454], [1.573, 2.55, 0.454], [1.573, 0.584, 0.454], [1.573, 0.012, 2.27], [1.573, 8.314, 2.27], [1.573, 5.109, 2.27], [1.573, 3.217, 2.27], [4.718, 0.012, 2.27], [4.718, 8.314, 2.27], [4.718, 5.109, 2.27], [4.718, 3.217, 2.27], [0.0, 7.647, 3.178], [0.0, 5.681, 3.178], [0.0, 2.55, 3.178], [0.0, 0.584, 3.178], [3.145, 7.647, 3.178], [3.145, 5.681, 3.178], [3.145, 2.55, 3.178], [3.145, 0.584, 3.178], [3.145, 0.012, 4.994], [3.145, 8.314, 4.994], [3.145, 5.109, 4.994], [3.145, 3.217, 4.994], [0.0, 0.012, 4.994], [0.0, 8.314, 4.994], [0.0, 5.109, 4.994], [0.0, 3.217, 4.994], [1.573, 7.648, 5.901], [1.572, 5.684, 5.912], [1.573, 2.558, 5.893], [1.572, 0.592, 5.894], [4.718, 7.648, 5.901], [4.718, 5.684, 5.912], [4.718, 2.558, 5.893], [4.718, 0.592, 5.894], [4.719, 10.199, 7.668], [1.574, 10.199, 7.668], [4.718, 5.116, 7.711], [1.573, 5.116, 7.711], [4.718, 3.219, 7.741], [1.573, 3.219, 7.741], [4.718, 8.311, 7.75], [1.573, 8.311, 7.75], [3.146, 0.601, 8.567], [6.291, 0.601, 8.567], [6.29, 5.674, 8.632], [3.145, 5.674, 8.632], [6.291, 2.564, 8.622], [3.146, 2.564, 8.622], [3.146, 7.636, 8.653], [6.291, 7.636, 8.654], [0.003, 10.203, 10.305], [3.148, 10.203, 10.305], [6.291, 5.131, 10.434], [3.145, 5.131, 10.434], [6.291, 8.34, 10.504], [3.146, 8.34, 10.504], [6.29, 3.19, 10.516], [3.145, 3.19, 10.516], [1.572, 5.725, 11.271], [4.717, 5.725, 11.271], [1.574, 0.626, 11.309], [4.72, 0.626, 11.308], [1.574, 7.721, 11.517], [4.719, 7.721, 11.517], [1.575, 2.558, 11.572], [4.72, 2.558, 11.572], [3.137, 0.238, 12.956], [6.282, 0.238, 12.956], [1.571, 5.264, 13.171], [4.716, 5.263, 13.171], [3.143, 3.279, 13.846], [6.289, 3.279, 13.846], [1.57, 8.496, 14.028], [4.716, 8.497, 14.028], [4.714, 1.408, 14.925], [1.568, 1.407, 14.925], [3.142, 6.51, 14.971], [6.287, 6.51, 14.971], [4.716, 4.424, 15.878], [1.57, 4.424, 15.878], [6.286, 9.567, 15.933], [3.141, 9.567, 15.933], [3.144, 2.464, 16.877], [1.569, 7.551, 16.883], [6.289, 2.464, 16.877], [4.714, 7.551, 16.883], [3.144, 5.543, 17.888], [1.566, 0.478, 17.927], [6.29, 5.543, 17.888], [4.712, 0.478, 17.927], [3.138, 8.584, 18.884], [1.573, 3.478, 18.874], [6.283, 8.584, 18.884], [4.718, 3.478, 18.874], [3.138, 1.513, 19.917], [1.577, 6.606, 19.88], [6.283, 1.513, 19.917], [4.722, 6.606, 19.88], [3.156, 4.605, 20.865], [1.555, 9.7, 20.877], [6.302, 4.605, 20.865], [4.7, 9.7, 20.877]]}, "structure_relaxed_in_r2scan": {"lattice_angstrom": [[6.291, 0.0, 0.0], [0.0, 10.195, 0.0], [2.356, 1.68, 39.117]], "species": ["Ti", "Ti", "Ti", "Ti", "Pd", "Pd", "Pd", "Pd", "Ti", "Ti", "Ti", "Ti", "Ti", "Ti", "Ti", "Ti", "N", "N", "N", "N", "Ga", "Ga", "Ga", "Ga", "Al", "Al", "N", "Al", "Al", "N", "N", "N", "N", "N", "N", "N", "Ga", "Ga", "Ga", "Ga", "Al", "Al", "Al", "Al", "N", "N", "N", "N", "N", "N", "N", "N", "Ga", "Ga", "Ga", "Ga", "Al", "N", "Al", "N", "Al", "N", "Al", "N", "Ga", "N", "Ga", "N", "Ga", "N", "Ga", "N", "Al", "N", "Al", "N", "Al", "N", "Al", "N", "Ga", "N", "Ga", "N", "Ga", "N", "Ga", "N", "Al", "N", "Al", "N", "Al", "N", "Al", "N", "Ga", "N", "Ga", "N", "Ga", "N", "Ga", "N", "Al", "N", "Al", "N", "Al", "N", "Al", "N", "Ga", "N", "Ga", "N", "Ga", "N", "Ga", "N", "Al", "N", "Al", "N", "Al", "N", "Al", "N", "Ga", "N", "Ga", "N", "Ga", "N", "Ga", "N", "Al", "Al", "Al", "Al", "N", "N", "N", "N", "N", "N", "N", "N", "Ga", "Ga", "Ga", "Ga", "Al", "Al", "Al", "Al", "N", "N", "N", "N", "N", "N", "N", "N", "Ga", "Ga", "Ti", "Ti", "Ti", "Ti", "Ga", "Ga", "Pd", "Pd", "Pd", "Pd", "Ti", "Ti", "Ti", "Ti", "Ti", "Ti", "Ti", "Ti", "Pd", "Pd", "Pd", "Pd", "Ti", "Ti", "Ti", "Ti", "Ti", "Ti", "Ti", "Ti", "Pd", "Pd", "Pd", "Pd", "Ti", "Ti", "Ti", "Ti"], "cartesian_positions_angstrom": [[3.917, 6.095, -17.282], [0.772, 6.095, -17.282], [2.37, 1.003, -17.274], [5.515, 1.003, -17.274], [2.398, 4.101, -16.434], [3.887, 9.206, -16.418], [5.544, 4.101, -16.434], [0.741, 9.206, -16.418], [3.984, 2.133, -15.267], [0.839, 2.133, -15.267], [2.302, 7.229, -15.272], [5.447, 7.229, -15.272], [2.168, 10.159, -14.289], [5.313, 10.159, -14.289], [4.118, 5.07, -14.292], [0.973, 5.07, -14.292], [5.704, 5.294, -13.186], [2.558, 5.294, -13.186], [0.586, 0.208, -13.188], [3.731, 0.208, -13.188], [2.632, 2.976, -13.252], [5.777, 2.976, -13.252], [3.659, 8.065, -13.257], [0.513, 8.065, -13.257], [6.148, 5.077, -11.327], [3.003, 5.077, -11.327], [3.037, 3.183, -11.334], [0.143, 10.175, -11.33], [3.289, 10.175, -11.33], [6.183, 3.183, -11.334], [0.109, 8.281, -11.337], [3.254, 8.281, -11.337], [1.457, 5.666, -10.429], [4.603, 5.666, -10.429], [4.834, 0.568, -10.43], [1.689, 0.568, -10.43], [4.633, 2.516, -10.448], [1.488, 2.516, -10.448], [4.804, 7.614, -10.449], [1.658, 7.614, -10.449], [1.527, 5.087, -8.619], [4.672, 5.087, -8.619], [4.764, 10.185, -8.619], [1.619, 10.185, -8.619], [4.682, 3.193, -8.625], [1.536, 3.193, -8.625], [4.755, 8.291, -8.626], [1.609, 8.291, -8.626], [3.11, 5.669, -7.713], [3.181, 0.572, -7.713], [6.255, 5.669, -7.713], [0.036, 0.572, -7.713], [6.264, 2.534, -7.718], [3.118, 2.534, -7.718], [0.027, 7.632, -7.719], [3.173, 7.632, -7.719], [3.151, 0.004, -5.901], [3.15, 8.304, -5.902], [3.14, 5.102, -5.901], [3.141, 3.207, -5.901], [0.006, 0.004, -5.901], [0.004, 8.304, -5.901], [-0.006, 5.102, -5.901], [-0.004, 3.207, -5.901], [1.573, 7.647, -4.994], [1.573, 5.681, -4.994], [1.573, 2.55, -4.994], [1.573, 0.584, -4.994], [4.718, 7.647, -4.994], [4.718, 5.681, -4.994], [4.718, 2.55, -4.994], [4.718, 0.584, -4.994], [4.718, 0.012, -3.178], [4.718, 8.314, -3.178], [4.718, 5.109, -3.178], [4.718, 3.217, -3.178], [1.573, 0.012, -3.178], [1.573, 8.314, -3.178], [1.573, 5.109, -3.178], [1.573, 3.217, -3.178], [3.145, 7.647, -2.27], [3.145, 5.681, -2.27], [3.145, 2.55, -2.27], [3.145, 0.584, -2.27], [0.0, 7.647, -2.27], [0.0, 5.681, -2.27], [0.0, 2.55, -2.27], [0.0, 0.584, -2.27], [0.0, 0.012, -0.454], [0.0, 8.314, -0.454], [0.0, 5.109, -0.454], [0.0, 3.217, -0.454], [3.145, 0.012, -0.454], [3.145, 8.314, -0.454], [3.145, 5.109, -0.454], [3.145, 3.217, -0.454], [4.718, 7.647, 0.454], [4.718, 5.681, 0.454], [4.718, 2.55, 0.454], [4.718, 0.584, 0.454], [1.573, 7.647, 0.454], [1.573, 5.681, 0.454], [1.573, 2.55, 0.454], [1.573, 0.584, 0.454], [1.573, 0.012, 2.27], [1.573, 8.314, 2.27], [1.573, 5.109, 2.27], [1.573, 3.217, 2.27], [4.718, 0.012, 2.27], [4.718, 8.314, 2.27], [4.718, 5.109, 2.27], [4.718, 3.217, 2.27], [0.0, 7.647, 3.178], [0.0, 5.681, 3.178], [0.0, 2.55, 3.178], [0.0, 0.584, 3.178], [3.145, 7.647, 3.178], [3.145, 5.681, 3.178], [3.145, 2.55, 3.178], [3.145, 0.584, 3.178], [3.145, 0.012, 4.994], [3.145, 8.314, 4.994], [3.145, 5.109, 4.994], [3.145, 3.217, 4.994], [0.0, 0.012, 4.994], [0.0, 8.314, 4.994], [0.0, 5.109, 4.994], [0.0, 3.217, 4.994], [1.573, 7.645, 5.915], [1.573, 5.683, 5.896], [1.573, 2.553, 5.908], [1.573, 0.59, 5.887], [4.718, 7.645, 5.915], [4.718, 5.683, 5.896], [4.718, 2.553, 5.908], [4.718, 0.59, 5.887], [4.718, 10.192, 7.683], [1.573, 10.192, 7.683], [4.718, 5.111, 7.712], [1.572, 5.111, 7.712], [4.718, 3.211, 7.732], [1.573, 3.211, 7.732], [4.718, 8.301, 7.741], [1.573, 8.301, 7.741], [3.145, 0.592, 8.564], [6.291, 0.592, 8.564], [6.29, 5.671, 8.604], [3.145, 5.671, 8.604], [6.291, 2.551, 8.646], [3.145, 2.551, 8.646], [3.145, 7.633, 8.685], [6.291, 7.633, 8.685], [-0.0, 10.192, 10.327], [3.145, 10.192, 10.327], [6.29, 5.118, 10.423], [3.145, 5.118, 10.423], [6.29, 8.325, 10.5], [3.145, 8.325, 10.5], [6.29, 3.184, 10.496], [3.145, 3.184, 10.496], [1.572, 5.701, 11.237], [4.717, 5.701, 11.237], [1.572, 0.648, 11.285], [4.718, 0.648, 11.285], [1.572, 7.704, 11.566], [4.718, 7.704, 11.566], [1.572, 2.592, 11.58], [4.717, 2.592, 11.58], [3.143, 0.354, 12.958], [6.288, 0.354, 12.958], [1.57, 5.225, 13.143], [4.716, 5.225, 13.143], [3.143, 3.314, 13.87], [6.289, 3.314, 13.87], [1.57, 8.561, 13.988], [4.715, 8.561, 13.988], [4.716, 1.445, 14.925], [1.571, 1.445, 14.925], [3.144, 6.559, 14.889], [6.289, 6.559, 14.889], [4.717, 4.503, 15.844], [1.572, 4.503, 15.844], [6.289, 9.597, 15.912], [3.143, 9.597, 15.912], [3.144, 2.538, 16.864], [1.57, 7.59, 16.865], [6.289, 2.538, 16.864], [4.716, 7.59, 16.865], [3.144, 5.598, 17.837], [1.57, 0.541, 17.877], [6.29, 5.598, 17.837], [4.715, 0.541, 17.877], [3.14, 8.677, 18.846], [1.573, 3.569, 18.844], [6.285, 8.677, 18.846], [4.719, 3.569, 18.844], [3.14, 1.591, 19.868], [1.573, 6.689, 19.836], [6.285, 1.591, 19.868], [4.719, 6.689, 19.836], [3.154, 4.694, 20.81], [1.557, 9.785, 20.817], [6.299, 4.694, 20.81], [4.703, 9.785, 20.817]]}}, {"contact_face": "(101)", "contact_strains_percent": [1.4, -2.1], "area_angstrom2": 64.1, "formula": "Al36Ga40N77Pd16Ti36", "electron_barrier_eV": 1.63, "hole_barrier_eV": 2.56, "interface_energy_J_per_m2": 0.37, "rough_electron_barrier_at_the_opposite_face_eV": 1.63, "k_mesh": [4, 4, 1], "largest_force_eV_per_angstrom": 0.106, "relaxation_settled": true, "thickest_mixed_layer_angstrom": 1.3, "contact_atoms": 52, "contact_atoms_over_3.6_angstrom_from_the_semiconductors": 29, "structure_from_the_learned_potential": {"lattice_angstrom": [[6.291, 0.0, 0.0], [0.0, 10.195, 0.0], [-0.758, 3.633, 39.26]], "species": ["Ti", "Ti", "Ti", "Ti", "Pd", "Pd", "Pd", "Pd", "Ti", "Ti", "Ti", "Ti", "Ti", "Ti", "Ti", "Ti", "Ga", "Ga", "Ga", "Ga", "N", "N", "N", "N", "Al", "Al", "N", "Al", "N", "Al", "N", "N", "N", "N", "N", "N", "Ga", "Ga", "Ga", "Ga", "Al", "Al", "Al", "Al", "N", "N", "N", "N", "N", "N", "N", "N", "Ga", "Ga", "Ga", "Ga", "Al", "N", "Al", "N", "Al", "N", "Al", "N", "Ga", "N", "Ga", "N", "Ga", "N", "Ga", "N", "Al", "N", "Al", "N", "Al", "N", "Al", "N", "Ga", "N", "Ga", "N", "Ga", "N", "Ga", "N", "Al", "N", "Al", "N", "Al", "N", "Al", "N", "Ga", "N", "Ga", "N", "Ga", "N", "Ga", "N", "Al", "N", "Al", "N", "Al", "N", "Al", "N", "Ga", "N", "Ga", "N", "Ga", "N", "Ga", "N", "Al", "N", "Al", "N", "Al", "N", "Al", "N", "Ga", "N", "Ga", "N", "Ga", "N", "Ga", "N", "Al", "Al", "Al", "Al", "N", "N", "N", "N", "N", "N", "N", "N", "Ga", "Ga", "Ga", "Ga", "Al", "Al", "Al", "Al", "N", "N", "N", "N", "N", "N", "N", "N", "Ga", "Ga", "Ga", "Ga", "Ti", "Ti", "Ti", "Ti", "Pd", "Pd", "Pd", "Pd", "N", "Ti", "Ti", "Ti", "Ti", "Ti", "Ti", "Ti", "Ti", "Pd", "Pd", "Pd", "Pd", "Ti", "Ti", "Ti", "Ti", "Ti", "Ti", "Ti", "Ti", "Pd", "Pd", "Pd", "Pd", "Ti", "Ti", "Ti", "Ti"], "cartesian_positions_angstrom": [[5.503, 4.865, -17.236], [3.936, 9.969, -17.23], [0.79, 9.979, -17.246], [2.354, 4.865, -17.237], [5.549, 1.797, -16.367], [2.41, 1.797, -16.367], [0.741, 6.882, -16.335], [3.886, 6.884, -16.331], [2.334, 8.85, -15.202], [0.812, 3.743, -15.211], [5.484, 8.851, -15.202], [3.957, 3.745, -15.21], [5.316, 5.903, -14.232], [2.17, 5.903, -14.231], [4.12, 0.813, -14.24], [0.975, 0.814, -14.242], [5.742, 2.85, -13.218], [3.696, 7.943, -13.215], [0.551, 7.943, -13.214], [2.596, 2.851, -13.218], [5.717, 0.357, -13.199], [3.721, 5.455, -13.189], [2.571, 0.357, -13.199], [0.575, 5.454, -13.188], [3.03, 10.176, -11.34], [6.175, 10.176, -11.341], [6.151, 3.206, -11.344], [3.261, 5.078, -11.332], [3.006, 3.206, -11.344], [0.116, 5.077, -11.332], [3.284, 8.303, -11.342], [0.139, 8.304, -11.342], [1.466, 0.577, -10.451], [4.611, 0.577, -10.451], [1.679, 5.676, -10.446], [4.825, 5.675, -10.446], [4.599, 2.525, -10.432], [1.453, 2.525, -10.432], [1.692, 7.623, -10.429], [4.837, 7.623, -10.429], [1.538, 10.195, -8.614], [4.684, 10.195, -8.614], [4.753, 5.097, -8.611], [1.608, 5.097, -8.611], [1.612, 8.304, -8.634], [1.532, 3.205, -8.636], [4.678, 3.205, -8.636], [4.757, 8.304, -8.634], [6.26, 0.578, -7.724], [0.031, 5.676, -7.722], [3.176, 5.676, -7.722], [3.114, 0.578, -7.724], [3.112, 2.542, -7.711], [6.257, 2.542, -7.711], [0.033, 7.64, -7.71], [3.178, 7.64, -7.71], [3.142, 0.008, -5.894], [3.15, 8.309, -5.908], [3.15, 5.106, -5.894], [3.14, 3.212, -5.909], [-0.004, 0.008, -5.894], [0.005, 8.309, -5.908], [0.005, 5.106, -5.894], [-0.006, 3.212, -5.909], [1.573, 7.647, -4.994], [1.573, 5.681, -4.994], [1.573, 2.55, -4.994], [1.573, 0.584, -4.994], [4.718, 7.647, -4.994], [4.718, 5.681, -4.994], [4.718, 2.55, -4.994], [4.718, 0.584, -4.994], [4.718, 0.012, -3.178], [4.718, 8.314, -3.178], [4.718, 5.109, -3.178], [4.718, 3.217, -3.178], [1.573, 0.012, -3.178], [1.573, 8.314, -3.178], [1.573, 5.109, -3.178], [1.573, 3.217, -3.178], [3.145, 7.647, -2.27], [3.145, 5.681, -2.27], [3.145, 2.55, -2.27], [3.145, 0.584, -2.27], [0.0, 7.647, -2.27], [0.0, 5.681, -2.27], [0.0, 2.55, -2.27], [0.0, 0.584, -2.27], [0.0, 0.012, -0.454], [0.0, 8.314, -0.454], [0.0, 5.109, -0.454], [0.0, 3.217, -0.454], [3.145, 0.012, -0.454], [3.145, 8.314, -0.454], [3.145, 5.109, -0.454], [3.145, 3.217, -0.454], [4.718, 7.647, 0.454], [4.718, 5.681, 0.454], [4.718, 2.55, 0.454], [4.718, 0.584, 0.454], [1.573, 7.647, 0.454], [1.573, 5.681, 0.454], [1.573, 2.55, 0.454], [1.573, 0.584, 0.454], [1.573, 0.012, 2.27], [1.573, 8.314, 2.27], [1.573, 5.109, 2.27], [1.573, 3.217, 2.27], [4.718, 0.012, 2.27], [4.718, 8.314, 2.27], [4.718, 5.109, 2.27], [4.718, 3.217, 2.27], [0.0, 7.647, 3.178], [0.0, 5.681, 3.178], [0.0, 2.55, 3.178], [0.0, 0.584, 3.178], [3.145, 7.647, 3.178], [3.145, 5.681, 3.178], [3.145, 2.55, 3.178], [3.145, 0.584, 3.178], [3.145, 0.012, 4.994], [3.145, 8.314, 4.994], [3.145, 5.109, 4.994], [3.145, 3.217, 4.994], [0.0, 0.012, 4.994], [0.0, 8.314, 4.994], [0.0, 5.109, 4.994], [0.0, 3.217, 4.994], [1.574, 7.65, 5.896], [1.573, 5.686, 5.905], [1.573, 2.556, 5.898], [1.572, 0.59, 5.904], [4.717, 7.65, 5.895], [4.717, 5.686, 5.905], [4.718, 2.556, 5.898], [4.717, 0.59, 5.903], [4.718, 10.206, 7.69], [1.573, 10.206, 7.69], [4.718, 5.107, 7.698], [1.576, 5.107, 7.698], [4.715, 8.315, 7.733], [1.576, 8.314, 7.734], [4.718, 3.215, 7.739], [1.573, 3.215, 7.739], [6.289, 0.598, 8.607], [3.144, 0.597, 8.61], [0.001, 5.674, 8.608], [3.147, 5.678, 8.617], [6.29, 7.634, 8.619], [3.146, 7.639, 8.636], [3.146, 2.564, 8.64], [0.001, 2.563, 8.641], [6.288, 10.182, 10.35], [3.143, 10.194, 10.356], [0.005, 5.114, 10.391], [3.149, 5.115, 10.405], [6.289, 8.314, 10.442], [3.146, 8.327, 10.479], [3.148, 3.22, 10.489], [0.003, 3.219, 10.494], [4.728, 5.707, 11.282], [1.57, 5.708, 11.281], [1.571, 0.563, 11.392], [4.717, 0.562, 11.393], [1.572, 7.763, 11.477], [4.721, 7.763, 11.484], [1.58, 2.618, 11.479], [4.719, 2.618, 11.478], [0.048, 0.525, 13.013], [3.195, 0.545, 13.025], [4.753, 5.548, 13.208], [1.576, 5.558, 13.211], [0.026, 8.146, 13.653], [3.173, 7.654, 13.936], [1.6, 2.598, 14.076], [4.746, 2.598, 14.076], [0.02, 6.06, 14.359], [1.62, 9.696, 15.099], [4.728, 9.699, 15.101], [3.17, 4.538, 15.154], [0.027, 4.351, 15.346], [4.834, 6.637, 15.888], [1.506, 6.638, 15.89], [3.172, 1.523, 16.016], [0.028, 1.519, 16.057], [4.651, 3.477, 17.148], [0.026, 8.639, 17.061], [1.695, 3.478, 17.15], [3.175, 8.583, 16.963], [4.729, 0.398, 18.059], [0.028, 5.524, 18.046], [1.61, 0.398, 18.059], [3.173, 5.575, 17.987], [4.742, 7.602, 18.99], [0.023, 2.472, 19.039], [1.61, 7.604, 18.99], [3.169, 2.444, 19.095], [4.728, 4.466, 20.008], [0.023, 9.555, 20.043], [1.631, 4.467, 20.008], [3.168, 9.562, 20.071], [4.739, 1.348, 21.04], [0.041, 6.458, 20.987], [1.579, 1.348, 21.04], [3.186, 6.465, 20.983]]}, "structure_relaxed_in_r2scan": {"lattice_angstrom": [[6.291, 0.0, 0.0], [0.0, 10.195, 0.0], [-0.765, 3.82, 39.3]], "species": ["Ti", "Ti", "Ti", "Ti", "Pd", "Pd", "Pd", "Pd", "Ti", "Ti", "Ti", "Ti", "Ti", "Ti", "Ti", "Ti", "Ga", "Ga", "Ga", "Ga", "N", "N", "N", "N", "Al", "Al", "N", "Al", "N", "Al", "N", "N", "N", "N", "N", "N", "Ga", "Ga", "Ga", "Ga", "Al", "Al", "Al", "Al", "N", "N", "N", "N", "N", "N", "N", "N", "Ga", "Ga", "Ga", "Ga", "Al", "N", "Al", "N", "Al", "N", "Al", "N", "Ga", "N", "Ga", "N", "Ga", "N", "Ga", "N", "Al", "N", "Al", "N", "Al", "N", "Al", "N", "Ga", "N", "Ga", "N", "Ga", "N", "Ga", "N", "Al", "N", "Al", "N", "Al", "N", "Al", "N", "Ga", "N", "Ga", "N", "Ga", "N", "Ga", "N", "Al", "N", "Al", "N", "Al", "N", "Al", "N", "Ga", "N", "Ga", "N", "Ga", "N", "Ga", "N", "Al", "N", "Al", "N", "Al", "N", "Al", "N", "Ga", "N", "Ga", "N", "Ga", "N", "Ga", "N", "Al", "Al", "Al", "Al", "N", "N", "N", "N", "N", "N", "N", "N", "Ga", "Ga", "Ga", "Ga", "Al", "Al", "Al", "Al", "N", "N", "N", "N", "N", "N", "N", "N", "Ga", "Ga", "Ga", "Ga", "Ti", "Ti", "Ti", "Ti", "Pd", "Pd", "Pd", "Pd", "N", "Ti", "Ti", "Ti", "Ti", "Ti", "Ti", "Ti", "Ti", "Pd", "Pd", "Pd", "Pd", "Ti", "Ti", "Ti", "Ti", "Ti", "Ti", "Ti", "Ti", "Pd", "Pd", "Pd", "Pd", "Ti", "Ti", "Ti", "Ti"], "cartesian_positions_angstrom": [[5.525, 4.647, -17.33], [3.914, 9.747, -17.31], [0.768, 9.759, -17.32], [2.381, 4.647, -17.33], [5.542, 1.535, -16.462], [2.404, 1.535, -16.461], [0.744, 6.611, -16.42], [3.886, 6.62, -16.414], [2.282, 8.601, -15.339], [0.87, 3.49, -15.362], [5.423, 8.599, -15.339], [4.014, 3.494, -15.357], [5.277, 5.723, -14.243], [2.128, 5.724, -14.243], [4.161, 0.64, -14.257], [1.014, 0.64, -14.257], [5.824, 2.732, -13.256], [3.621, 7.816, -13.251], [0.473, 7.817, -13.25], [2.675, 2.73, -13.256], [5.748, 0.546, -13.124], [3.687, 5.642, -13.112], [2.601, 0.542, -13.126], [0.541, 5.651, -13.107], [3.032, 10.174, -11.338], [6.178, 10.175, -11.338], [6.181, 3.197, -11.375], [3.258, 5.077, -11.329], [3.035, 3.196, -11.375], [0.112, 5.078, -11.327], [3.255, 8.293, -11.374], [0.109, 8.294, -11.373], [1.468, 0.571, -10.428], [4.613, 0.57, -10.428], [1.678, 5.668, -10.421], [4.823, 5.669, -10.421], [4.623, 2.525, -10.461], [1.477, 2.525, -10.46], [1.668, 7.623, -10.458], [4.813, 7.623, -10.458], [1.539, 10.193, -8.619], [4.684, 10.193, -8.619], [4.752, 5.095, -8.614], [1.607, 5.095, -8.614], [1.604, 8.298, -8.636], [1.541, 3.2, -8.638], [4.686, 3.2, -8.638], [4.75, 8.298, -8.636], [6.261, 0.576, -7.713], [0.03, 5.674, -7.71], [3.175, 5.674, -7.71], [3.115, 0.576, -7.713], [3.119, 2.538, -7.723], [6.264, 2.538, -7.724], [0.027, 7.636, -7.723], [3.172, 7.636, -7.723], [3.141, 0.007, -5.9], [3.149, 8.307, -5.906], [3.15, 5.104, -5.898], [3.141, 3.209, -5.907], [-0.004, 0.007, -5.9], [0.004, 8.307, -5.907], [0.004, 5.104, -5.898], [-0.004, 3.209, -5.907], [1.573, 7.647, -4.994], [1.573, 5.681, -4.994], [1.573, 2.55, -4.994], [1.573, 0.584, -4.994], [4.718, 7.647, -4.994], [4.718, 5.681, -4.994], [4.718, 2.55, -4.994], [4.718, 0.584, -4.994], [4.718, 0.012, -3.178], [4.718, 8.314, -3.178], [4.718, 5.109, -3.178], [4.718, 3.217, -3.178], [1.573, 0.012, -3.178], [1.573, 8.314, -3.178], [1.573, 5.109, -3.178], [1.573, 3.217, -3.178], [3.145, 7.647, -2.27], [3.145, 5.681, -2.27], [3.145, 2.55, -2.27], [3.145, 0.584, -2.27], [0.0, 7.647, -2.27], [0.0, 5.681, -2.27], [0.0, 2.55, -2.27], [0.0, 0.584, -2.27], [0.0, 0.012, -0.454], [0.0, 8.314, -0.454], [0.0, 5.109, -0.454], [0.0, 3.217, -0.454], [3.145, 0.012, -0.454], [3.145, 8.314, -0.454], [3.145, 5.109, -0.454], [3.145, 3.217, -0.454], [4.718, 7.647, 0.454], [4.718, 5.681, 0.454], [4.718, 2.55, 0.454], [4.718, 0.584, 0.454], [1.573, 7.647, 0.454], [1.573, 5.681, 0.454], [1.573, 2.55, 0.454], [1.573, 0.584, 0.454], [1.573, 0.012, 2.27], [1.573, 8.314, 2.27], [1.573, 5.109, 2.27], [1.573, 3.217, 2.27], [4.718, 0.012, 2.27], [4.718, 8.314, 2.27], [4.718, 5.109, 2.27], [4.718, 3.217, 2.27], [0.0, 7.647, 3.178], [0.0, 5.681, 3.178], [0.0, 2.55, 3.178], [0.0, 0.584, 3.178], [3.145, 7.647, 3.178], [3.145, 5.681, 3.178], [3.145, 2.55, 3.178], [3.145, 0.584, 3.178], [3.145, 0.012, 4.994], [3.145, 8.314, 4.994], [3.145, 5.109, 4.994], [3.145, 3.217, 4.994], [0.0, 0.012, 4.994], [0.0, 8.314, 4.994], [0.0, 5.109, 4.994], [0.0, 3.217, 4.994], [1.573, 7.651, 5.91], [1.573, 5.69, 5.892], [1.573, 2.556, 5.91], [1.573, 0.594, 5.891], [4.717, 7.651, 5.91], [4.718, 5.69, 5.892], [4.718, 2.556, 5.91], [4.718, 0.594, 5.891], [4.717, 10.21, 7.696], [1.572, 10.21, 7.696], [4.718, 5.116, 7.704], [1.575, 5.116, 7.704], [4.715, 8.316, 7.73], [1.574, 8.316, 7.731], [4.719, 3.221, 7.73], [1.573, 3.221, 7.73], [6.29, 0.604, 8.588], [3.145, 0.604, 8.591], [0.001, 5.686, 8.594], [3.146, 5.69, 8.602], [6.289, 7.644, 8.649], [3.144, 7.648, 8.66], [3.146, 2.566, 8.651], [0.001, 2.566, 8.654], [6.288, 10.205, 10.36], [3.143, 10.218, 10.368], [0.003, 5.122, 10.401], [3.149, 5.119, 10.412], [6.286, 8.334, 10.451], [3.142, 8.347, 10.473], [3.149, 3.224, 10.471], [0.003, 3.227, 10.477], [4.726, 5.714, 11.255], [1.571, 5.715, 11.255], [1.567, 0.589, 11.358], [4.722, 0.588, 11.36], [1.57, 7.796, 11.524], [4.712, 7.794, 11.528], [1.579, 2.654, 11.497], [4.72, 2.655, 11.497], [0.031, 0.576, 13.003], [3.18, 0.622, 13.02], [4.713, 5.59, 13.18], [1.616, 5.589, 13.179], [0.041, 8.118, 13.739], [3.173, 7.723, 13.854], [1.596, 2.656, 14.035], [4.741, 2.657, 14.035], [0.02, 6.078, 14.34], [1.63, 9.737, 15.035], [4.715, 9.735, 15.033], [3.168, 4.523, 15.156], [0.024, 4.394, 15.315], [4.814, 6.655, 15.875], [1.524, 6.655, 15.877], [3.171, 1.561, 15.999], [0.025, 1.546, 16.02], [4.658, 3.496, 17.146], [0.024, 8.65, 16.987], [1.68, 3.495, 17.146], [3.171, 8.61, 16.94], [4.737, 0.408, 18.002], [0.026, 5.551, 18.014], [1.604, 0.408, 18.002], [3.171, 5.601, 17.96], [4.746, 7.591, 18.958], [0.02, 2.44, 19.01], [1.602, 7.591, 18.958], [3.166, 2.426, 19.057], [4.731, 4.46, 19.985], [0.021, 9.558, 20.009], [1.616, 4.461, 19.984], [3.167, 9.552, 20.013], [4.734, 1.345, 20.997], [0.038, 6.456, 20.941], [1.575, 1.345, 20.994], [3.183, 6.457, 20.939]]}}, {"contact_face": "(110)", "contact_strains_percent": [2.6, -4.4], "area_angstrom2": 64.1, "formula": "Al36Ga37N77Pd18Ti36", "electron_barrier_eV": 1.33, "hole_barrier_eV": 2.85, "interface_energy_J_per_m2": 0.07, "rough_electron_barrier_at_the_opposite_face_eV": 1.18, "k_mesh": [4, 4, 1], "largest_force_eV_per_angstrom": 0.073, "relaxation_settled": true, "thickest_mixed_layer_angstrom": 3.1, "contact_atoms": 54, "contact_atoms_over_3.6_angstrom_from_the_semiconductors": 29, "structure_from_the_learned_potential": {"lattice_angstrom": [[6.291, 5.098, 0.0], [-6.291, 5.098, 0.0], [-1.215, 0.269, 39.286]], "species": ["Pd", "Ti", "Ti", "Ti", "Ti", "Ti", "Ti", "Pd", "Pd", "Pd", "Pd", "Pd", "Ti", "Ti", "Ti", "Ti", "Ti", "Ti", "Ga", "N", "Ga", "N", "N", "N", "N", "N", "N", "N", "Al", "Al", "Al", "Al", "N", "Ga", "N", "Ga", "N", "Ga", "N", "Ga", "N", "N", "N", "Al", "N", "Al", "Al", "Al", "N", "N", "N", "N", "Ga", "Ga", "Ga", "Ga", "Al", "N", "Al", "N", "Al", "N", "Al", "N", "Ga", "N", "Ga", "N", "Ga", "N", "Ga", "N", "Al", "N", "Al", "N", "Al", "N", "Al", "N", "Ga", "N", "Ga", "N", "Ga", "N", "Ga", "N", "Al", "N", "Al", "N", "Al", "N", "Al", "N", "Ga", "N", "Ga", "N", "Ga", "N", "Ga", "N", "Al", "N", "Al", "N", "Al", "N", "Al", "N", "Ga", "N", "Ga", "N", "Ga", "N", "Ga", "N", "Al", "N", "Al", "N", "Al", "N", "Al", "N", "Ga", "N", "Ga", "N", "Ga", "N", "Ga", "N", "Al", "Al", "Al", "Al", "N", "N", "N", "N", "Ga", "Ga", "Ga", "N", "N", "N", "Ga", "N", "N", "Al", "N", "Al", "Al", "N", "Al", "N", "N", "N", "N", "Ga", "Ga", "Ti", "N", "Ga", "Ti", "Ti", "Ti", "Ti", "Ti", "Pd", "Pd", "Pd", "N", "Ti", "Pd", "Ti", "Ti", "Ti", "Pd", "Pd", "Ti", "Ti", "Ti", "Ti", "Ti", "Ti", "Ti", "Ti", "Pd", "Pd", "Pd", "Ti", "Ti", "Ti", "Ti", "Ti", "Ti", "Pd", "Pd", "Pd"], "cartesian_positions_angstrom": [[0.41, 2.73, -17.332], [-1.603, 4.435, -17.172], [4.64, 6.211, -17.161], [2.504, 4.394, -17.064], [-3.626, 6.401, -17.039], [0.13, 6.464, -17.001], [0.253, 9.391, -16.948], [2.424, 6.726, -15.986], [-3.751, 4.176, -15.802], [-1.735, 8.059, -15.687], [-1.376, 2.858, -15.098], [1.624, 3.005, -14.948], [-1.621, 5.603, -14.329], [4.612, 5.272, -14.32], [-4.747, 5.61, -14.098], [1.52, 5.417, -14.098], [3.022, 7.783, -13.307], [0.1, 7.987, -13.321], [-2.926, 7.793, -13.254], [6.192, 5.11, -13.207], [-0.034, 2.8, -13.155], [-0.091, 5.839, -13.126], [-3.116, 5.704, -13.078], [3.138, 5.79, -13.069], [-3.136, 3.216, -11.408], [3.16, 3.226, -11.384], [0.011, 8.235, -11.364], [-0.004, 3.266, -11.327], [-0.023, 5.178, -11.312], [-0.02, 10.126, -11.301], [3.151, 5.112, -11.3], [-3.144, 5.111, -11.294], [-4.743, 5.675, -10.459], [1.581, 2.551, -10.462], [4.731, 5.676, -10.434], [-1.568, 2.541, -10.439], [1.573, 5.672, -10.425], [1.594, 7.618, -10.438], [-1.59, 5.681, -10.408], [-1.591, 7.628, -10.432], [1.577, 8.305, -8.654], [1.577, 3.199, -8.651], [-1.575, 3.202, -8.642], [-4.723, 5.103, -8.606], [-1.573, 8.307, -8.641], [1.572, 5.091, -8.597], [4.72, 5.1, -8.596], [-1.575, 5.094, -8.588], [-3.152, 5.675, -7.721], [3.144, 5.675, -7.72], [0.001, 0.578, -7.719], [0.0, 5.674, -7.717], [0.004, 2.541, -7.716], [0.002, 7.639, -7.717], [3.145, 7.638, -7.711], [-3.146, 7.639, -7.712], [0.001, 5.105, -5.886], [0.0, 3.211, -5.915], [-3.147, 5.105, -5.888], [-3.146, 3.212, -5.913], [3.146, 5.105, -5.887], [3.145, 3.212, -5.912], [0.001, 0.007, -5.888], [0.001, 8.308, -5.916], [-1.573, 2.55, -4.994], [4.718, 5.681, -4.994], [1.573, 7.647, -4.994], [1.573, 5.681, -4.994], [1.573, 2.55, -4.994], [-4.718, 5.681, -4.994], [-1.573, 7.647, -4.994], [-1.573, 5.681, -4.994], [1.573, 5.109, -3.178], [1.573, 3.217, -3.178], [-1.573, 5.109, -3.178], [-1.573, 3.217, -3.178], [4.718, 5.109, -3.178], [-1.573, 8.314, -3.178], [-4.718, 5.109, -3.178], [1.573, 8.314, -3.178], [0.0, 2.55, -2.27], [0.0, 0.584, -2.27], [-3.145, 2.55, -2.27], [3.145, 5.681, -2.27], [3.145, 2.55, -2.27], [-3.145, 5.681, -2.27], [0.0, 7.647, -2.27], [0.0, 5.681, -2.27], [3.145, 5.109, -0.454], [3.145, 3.217, -0.454], [0.0, 5.109, -0.454], [0.0, 3.217, -0.454], [0.0, 0.012, -0.454], [0.0, 8.314, -0.454], [-3.145, 5.109, -0.454], [-3.145, 3.217, -0.454], [1.573, 2.55, 0.454], [-4.718, 5.681, 0.454], [-1.573, 2.55, 0.454], [4.718, 5.681, 0.454], [-1.573, 7.647, 0.454], [-1.573, 5.681, 0.454], [1.573, 7.647, 0.454], [1.573, 5.681, 0.454], [4.718, 5.109, 2.27], [-1.573, 8.314, 2.27], [1.573, 5.109, 2.27], [1.573, 3.217, 2.27], [-4.718, 5.109, 2.27], [1.573, 8.314, 2.27], [-1.573, 5.109, 2.27], [-1.573, 3.217, 2.27], [3.145, 2.55, 3.178], [-3.145, 5.681, 3.178], [0.0, 2.55, 3.178], [0.0, 0.584, 3.178], [0.0, 7.647, 3.178], [0.0, 5.681, 3.178], [-3.145, 2.55, 3.178], [3.145, 5.681, 3.178], [0.0, 0.012, 4.994], [0.0, 8.314, 4.994], [3.145, 5.109, 4.994], [3.145, 3.217, 4.994], [-3.145, 5.109, 4.994], [-3.145, 3.217, 4.994], [0.0, 5.109, 4.994], [0.0, 3.217, 4.994], [-1.572, 7.645, 5.875], [-1.573, 5.681, 5.918], [1.57, 2.548, 5.876], [-4.716, 5.68, 5.916], [1.576, 7.65, 5.889], [1.57, 5.688, 5.918], [-1.574, 2.552, 5.887], [4.719, 5.687, 5.911], [-4.714, 5.103, 7.716], [4.725, 5.109, 7.706], [-1.571, 5.1, 7.716], [1.567, 5.11, 7.717], [1.564, 3.219, 7.698], [-1.568, 8.313, 7.703], [-1.581, 3.213, 7.73], [1.58, 8.309, 7.74], [-3.153, 7.636, 8.552], [-0.01, 7.627, 8.579], [0.004, 2.543, 8.595], [-3.139, 5.671, 8.654], [0.007, 0.579, 8.64], [3.149, 5.704, 8.634], [3.156, 7.656, 8.625], [-0.012, 5.673, 8.667], [3.124, 3.233, 10.334], [3.163, 5.102, 10.403], [-0.012, 3.199, 10.407], [0.024, 10.216, 10.435], [-3.13, 5.169, 10.468], [-0.012, 8.307, 10.421], [-0.043, 5.077, 10.476], [-3.122, 3.237, 10.566], [4.73, 5.609, 11.372], [1.578, 5.686, 11.364], [-4.712, 5.719, 11.394], [-1.676, 7.736, 11.374], [1.593, 2.675, 11.377], [1.535, 7.661, 11.369], [-1.583, 5.685, 11.491], [-1.493, 2.514, 11.486], [-2.712, 4.468, 13.393], [4.844, 4.906, 13.282], [1.806, 5.062, 13.327], [-5.11, 6.083, 13.371], [-0.786, 6.338, 13.399], [-0.289, 3.243, 13.505], [3.208, 2.743, 13.552], [1.091, 8.277, 13.655], [3.385, 5.76, 14.393], [-1.208, 1.494, 15.494], [-2.951, 3.443, 15.825], [1.631, 6.574, 15.614], [-0.574, 4.768, 15.598], [-2.935, 6.282, 15.594], [1.269, 2.797, 15.687], [-0.866, 7.918, 15.578], [-5.294, 4.743, 15.7], [3.343, 4.429, 15.843], [5.398, 4.625, 17.827], [-2.891, 4.813, 17.932], [1.313, 4.746, 17.878], [-0.731, 6.52, 17.795], [3.411, 6.447, 17.952], [1.144, 1.29, 17.869], [-0.817, 3.103, 17.803], [3.297, 2.854, 17.894], [1.338, 8.192, 17.935], [3.319, 4.541, 20.153], [-5.004, 4.677, 20.205], [-0.754, 4.867, 20.05], [-2.949, 6.512, 20.102], [1.358, 6.542, 20.158], [-0.861, 1.207, 20.06], [-2.818, 3.142, 19.969], [1.173, 2.972, 19.966], [-0.788, 8.122, 20.031]]}, "structure_relaxed_in_r2scan": {"lattice_angstrom": [[6.291, 5.098, 0.0], [-6.291, 5.098, 0.0], [-1.087, 0.469, 39.325]], "species": ["Pd", "Ti", "Ti", "Ti", "Ti", "Ti", "Ti", "Pd", "Pd", "Pd", "Pd", "Pd", "Ti", "Ti", "Ti", "Ti", "Ti", "Ti", "Ga", "N", "Ga", "N", "N", "N", "N", "N", "N", "N", "Al", "Al", "Al", "Al", "N", "Ga", "N", "Ga", "N", "Ga", "N", "Ga", "N", "N", "N", "Al", "N", "Al", "Al", "Al", "N", "N", "N", "N", "Ga", "Ga", "Ga", "Ga", "Al", "N", "Al", "N", "Al", "N", "Al", "N", "Ga", "N", "Ga", "N", "Ga", "N", "Ga", "N", "Al", "N", "Al", "N", "Al", "N", "Al", "N", "Ga", "N", "Ga", "N", "Ga", "N", "Ga", "N", "Al", "N", "Al", "N", "Al", "N", "Al", "N", "Ga", "N", "Ga", "N", "Ga", "N", "Ga", "N", "Al", "N", "Al", "N", "Al", "N", "Al", "N", "Ga", "N", "Ga", "N", "Ga", "N", "Ga", "N", "Al", "N", "Al", "N", "Al", "N", "Al", "N", "Ga", "N", "Ga", "N", "Ga", "N", "Ga", "N", "Al", "Al", "Al", "Al", "N", "N", "N", "N", "Ga", "Ga", "Ga", "N", "N", "N", "Ga", "N", "N", "Al", "N", "Al", "Al", "N", "Al", "N", "N", "N", "N", "Ga", "Ga", "Ti", "N", "Ga", "Ti", "Ti", "Ti", "Ti", "Ti", "Pd", "Pd", "Pd", "N", "Ti", "Pd", "Ti", "Ti", "Ti", "Pd", "Pd", "Ti", "Ti", "Ti", "Ti", "Ti", "Ti", "Ti", "Ti", "Pd", "Pd", "Pd", "Ti", "Ti", "Ti", "Ti", "Ti", "Ti", "Pd", "Pd", "Pd"], "cartesian_positions_angstrom": [[0.39, 2.361, -17.256], [-1.474, 4.27, -17.135], [4.474, 6.126, -17.172], [2.222, 4.326, -17.074], [-3.382, 6.369, -17.033], [-0.092, 6.518, -17.033], [0.256, 9.393, -16.896], [2.23, 6.761, -16.117], [-3.715, 4.159, -15.82], [-1.895, 8.379, -15.793], [-1.418, 2.77, -15.087], [1.577, 2.985, -14.938], [-1.604, 5.616, -14.324], [4.66, 5.425, -14.215], [-4.726, 5.598, -14.1], [1.539, 5.473, -14.121], [2.951, 7.88, -13.29], [0.103, 8.019, -13.283], [-2.872, 7.852, -13.334], [6.218, 5.126, -13.17], [-0.066, 2.893, -13.172], [-0.077, 5.873, -13.137], [-3.108, 5.645, -13.086], [3.125, 5.831, -13.062], [-3.136, 3.23, -11.367], [3.17, 3.239, -11.406], [0.01, 8.258, -11.318], [-0.001, 3.294, -11.316], [-0.019, 5.201, -11.327], [-0.007, 10.141, -11.288], [3.153, 5.127, -11.316], [-3.143, 5.118, -11.298], [-4.733, 5.7, -10.441], [1.593, 2.574, -10.494], [4.732, 5.695, -10.422], [-1.564, 2.558, -10.454], [1.578, 5.687, -10.415], [1.598, 7.63, -10.44], [-1.587, 5.699, -10.401], [-1.595, 7.645, -10.447], [1.58, 8.318, -8.63], [1.582, 3.207, -8.648], [-1.573, 3.211, -8.629], [-4.718, 5.117, -8.616], [-1.574, 8.317, -8.628], [1.573, 5.1, -8.612], [4.72, 5.112, -8.607], [-1.571, 5.105, -8.603], [-3.146, 5.684, -7.71], [3.145, 5.684, -7.711], [0.002, 0.587, -7.71], [0.003, 5.683, -7.71], [0.007, 2.549, -7.727], [0.002, 7.648, -7.724], [3.148, 7.647, -7.715], [-3.144, 7.647, -7.719], [0.001, 5.106, -5.896], [0.002, 3.212, -5.909], [-3.146, 5.107, -5.896], [-3.145, 3.213, -5.902], [3.145, 5.107, -5.896], [3.145, 3.212, -5.904], [0.001, 0.009, -5.897], [0.0, 8.31, -5.906], [-1.573, 2.55, -4.994], [4.718, 5.681, -4.994], [1.573, 7.647, -4.994], [1.573, 5.681, -4.994], [1.573, 2.55, -4.994], [-4.718, 5.681, -4.994], [-1.573, 7.647, -4.994], [-1.573, 5.681, -4.994], [1.573, 5.109, -3.178], [1.573, 3.217, -3.178], [-1.573, 5.109, -3.178], [-1.573, 3.217, -3.178], [4.718, 5.109, -3.178], [-1.573, 8.314, -3.178], [-4.718, 5.109, -3.178], [1.573, 8.314, -3.178], [0.0, 2.55, -2.27], [0.0, 0.584, -2.27], [-3.145, 2.55, -2.27], [3.145, 5.681, -2.27], [3.145, 2.55, -2.27], [-3.145, 5.681, -2.27], [0.0, 7.647, -2.27], [0.0, 5.681, -2.27], [3.145, 5.109, -0.454], [3.145, 3.217, -0.454], [0.0, 5.109, -0.454], [0.0, 3.217, -0.454], [0.0, 0.012, -0.454], [0.0, 8.314, -0.454], [-3.145, 5.109, -0.454], [-3.145, 3.217, -0.454], [1.573, 2.55, 0.454], [-4.718, 5.681, 0.454], [-1.573, 2.55, 0.454], [4.718, 5.681, 0.454], [-1.573, 7.647, 0.454], [-1.573, 5.681, 0.454], [1.573, 7.647, 0.454], [1.573, 5.681, 0.454], [4.718, 5.109, 2.27], [-1.573, 8.314, 2.27], [1.573, 5.109, 2.27], [1.573, 3.217, 2.27], [-4.718, 5.109, 2.27], [1.573, 8.314, 2.27], [-1.573, 5.109, 2.27], [-1.573, 3.217, 2.27], [3.145, 2.55, 3.178], [-3.145, 5.681, 3.178], [0.0, 2.55, 3.178], [0.0, 0.584, 3.178], [0.0, 7.647, 3.178], [0.0, 5.681, 3.178], [-3.145, 2.55, 3.178], [3.145, 5.681, 3.178], [0.0, 0.012, 4.994], [0.0, 8.314, 4.994], [3.145, 5.109, 4.994], [3.145, 3.217, 4.994], [-3.145, 5.109, 4.994], [-3.145, 3.217, 4.994], [0.0, 5.109, 4.994], [0.0, 3.217, 4.994], [-1.573, 7.646, 5.891], [-1.573, 5.683, 5.905], [1.569, 2.549, 5.89], [-4.717, 5.682, 5.906], [1.576, 7.651, 5.905], [1.569, 5.69, 5.905], [-1.576, 2.552, 5.901], [4.718, 5.688, 5.897], [-4.722, 5.107, 7.725], [4.713, 5.113, 7.71], [-1.578, 5.106, 7.724], [1.558, 5.114, 7.723], [1.556, 3.22, 7.689], [-1.58, 8.315, 7.699], [-1.588, 3.216, 7.718], [1.573, 8.312, 7.73], [-3.166, 7.643, 8.579], [-0.017, 7.632, 8.602], [-0.006, 2.553, 8.617], [-3.146, 5.681, 8.642], [-0.008, 0.588, 8.618], [3.141, 5.709, 8.615], [3.151, 7.665, 8.652], [-0.019, 5.68, 8.649], [3.09, 3.25, 10.342], [3.139, 5.127, 10.413], [-0.026, 3.219, 10.399], [-0.014, 10.224, 10.433], [-3.136, 5.178, 10.485], [-0.035, 8.318, 10.407], [-0.052, 5.097, 10.494], [-3.124, 3.248, 10.524], [4.699, 5.639, 11.357], [1.565, 5.757, 11.329], [-4.744, 5.725, 11.348], [-1.704, 7.775, 11.412], [1.559, 2.703, 11.415], [1.536, 7.718, 11.354], [-1.585, 5.716, 11.476], [-1.493, 2.544, 11.561], [-2.497, 4.501, 13.438], [4.807, 4.873, 13.238], [1.852, 5.174, 13.311], [-5.128, 5.944, 13.294], [-0.719, 6.429, 13.393], [-0.091, 3.307, 13.492], [3.11, 2.716, 13.554], [1.269, 8.301, 13.682], [3.437, 5.73, 14.454], [-1.17, 1.332, 15.553], [-2.789, 3.419, 15.822], [1.706, 6.629, 15.666], [-0.461, 4.804, 15.644], [-2.841, 6.323, 15.609], [1.251, 2.624, 15.741], [-0.826, 8.054, 15.502], [-5.128, 4.676, 15.759], [3.235, 4.359, 15.858], [5.424, 4.61, 17.862], [-2.655, 4.804, 17.909], [1.245, 4.729, 17.935], [-0.633, 6.69, 17.778], [3.391, 6.322, 18.018], [1.27, 1.184, 17.926], [-0.77, 2.84, 17.788], [3.287, 2.96, 17.989], [1.482, 8.278, 18.011], [3.284, 4.481, 20.31], [-4.886, 4.701, 20.323], [-0.628, 4.901, 20.069], [-2.82, 6.461, 20.059], [1.402, 6.602, 20.166], [-0.864, 1.159, 20.09], [-2.682, 3.227, 20.012], [1.163, 2.833, 19.989], [-0.707, 8.209, 20.047]]}}], "notes_on_the_results": {"notes": ["in 2 of its 3 cells the two crystals have mixed, so the interface isn't abrupt: the barrier there is that of the mixed layer found, and not of the contact's own crystal and face, and the interface energy includes the heat of that reaction, as far as this thin cell and short search let it go", "the search could add or remove atoms at the chemical potentials given, as if from a reservoir, and the interface energy includes what that gained; had the two crystals been their only source, with pure elements left over or the alloy's proportions shifted, the same cells would give 0.47 J/m², or less if those elements reacted in turn"]}, "run_times": ["structure search with the learned potential PET-MAD, 4 runs (189 to 205 atoms): 526 to 925 s each on 16 vCPUs (AMD EPYC, Intel Xeon).", "r²SCAN relaxation in our DFT code, 3 runs (204 to 205 atoms): 433 to 782 s each on 16 vCPUs (Intel Xeon).", "r²SCAN single point in our DFT code (204 atoms): 2,733 s on 16 vCPUs (Intel Xeon).", "r²SCAN single point in our DFT code, 2 runs (204 to 205 atoms): 238 to 463 s each on 16 vCPUs (AMD EPYC, Intel Xeon)."]}